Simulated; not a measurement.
{"case": "Sc in place of Co at the interface of CoSi₂(001) on Si(001), with half a plane of Co", "method": "The results below are calculated by density functional theory, and not measured. Each follows the name of its functional. The learned potential PET-MAD relaxed 143 starting structures. From its lowest, undistorted sites and displacements of the best, r²SCAN in our DFT code (PAW, 500 eV, Gaussian smearing of 0.1 eV) relaxed 16 to 0.02 eV/Å on a shifted 3×3 k-mesh, and gave the listed sites' values on 6×6. The slab has a dipole correction. Its two ends are held, at the distance that PET-MAD's relaxation or else the clean cell gave, unless r²SCAN's stress across it was over 0.3 GPa and so reset that. HSE06, also in our DFT code, ran on the whole cell at r²SCAN's structures. Its value is its difference from r²SCAN on 4×4, added to r²SCAN's. Taking that on 3×3 instead moves the energies and shifts that are given by up to 0.08 eV. For 3 of HSE06's sites our DFT code warned that a state with a gap or unpaired electrons might lie lower, which wasn't pursued. Band edges are the bulk crystal's in the same functional, placed in the cell by the potential at its atoms. For the lower density, only each region's lowest site, and any undistorted rival of a distorted one, were relaxed again by r²SCAN in a wider cell, with spin where they had it and values on 3×3. The meshes leave a change of under about 0.03 eV between the densities unresolved. A site has spin only where a moment is given. Nothing has spin–orbit coupling.", "check_against_measurements": "This method failed its check against measurements: r²SCAN missed 14 segregation and partition energies at silicides and germanides by 0.46 eV (root mean square), against 0.28 eV for guessing zero, though nearly all of those rest on one study each and about half weren't at equilibrium. Its shifts at the lowest site missed 22 measured changes in the effective barrier, mostly at unknown densities of dopant, by 0.26 eV, against 0.29 eV for guessing no change, and had the right sign for only 11 of the 15 that were 0.1 eV or more. No measurement tested the segregation energy from the semiconductor's interior, which site is lowest, the barriers themselves, or any value in HSE06 or at the lower density.", "numerical_checks": "In 24 cases at contacts, r²SCAN single points in VASP came within 0.08 eV of our DFT code's for one segregation energy each and any shift, and a finer k-mesh moved those by up to 0.04 eV. A longer search found no lower site for that energy but for a form of Se in Si that only a dense sheet can take. A slab thinner by a fifth moved four dopants' energies at one contact by up to 0.07 eV from the semiconductor's interior and 0.13 eV from the metal's.", "limits": "This is one ordered interface at 0 K, with one dopant atom in each cell. It has no steps, dislocations, vacancies, clusters or second phases, which can dominate a real sample, and nothing tests whether so much of the dopant would dissolve.", "interface": "Calculated figures here are r²SCAN's, unless another method is named. CoSi₂ (fluorite type, space group Fm-3m, with a = 5.32 Å before straining) is laid with its (001) face on Si(001), and its [1 0 0] direction along the semiconductor's [1 0 0]. The semiconductor has r²SCAN's own lattice, and the contact is strained to fit it, by +2.4% both along that direction and across it. That leaves it under a mean tension of 3.8 GPa, which a relaxed film lacks. That stress lowers a dopant's energy inside the contact by about 0.12 eV for each 5 Å³ that it adds, and does the opposite for one that shrinks the crystal. The Si ends in a plane of 4 Si, with 2 bonds between those atoms. The next plane has 2 Co, and the one over it 8 Si. The bonds from the semiconductor to the contact, up to 1.2 times the sum of the covalent radii, are 6 Si–Co of 2.31 to 2.32 Å and 4 Si–Si of 2.37 to 2.48 Å. The slab has 30 Å of the semiconductor under 14 Å of the contact. The contact's far face is held on the strained crystal's sites, and is bare. Hydrogen closes every bond of the semiconductor's far face. The learned potential PET-MAD searched over where each crystal ends and how the two lie, with single atoms of Co and Si added or removed, and r²SCAN relaxed 10 of its lowest structures. The lowest of those was taken. Short anneals with that potential then found no lower arrangement of the same atoms. The search may have missed a lower structure, and kept only abrupt ones, so any mixing or further reaction of the two crystals is left out. The structure wasn't compared with a measured one.", "definitions": "The segregation energy is that of the cell with Sc on the lowest site found at the interface, less that with it on the lowest found in one side's interior, both in place of Co. It is negative where the dopant prefers the interface, which reaches from about 3.8 Å under the boundary to 3.8 Å over it. The boundary is the height at which Si, below, meets CoSi₂. The energies in sites count from that lowest site at the interface. Every cell is neutral and has one dopant, so in an interior too the dopants form a sheet. Its carriers can pass to the other side, 1 to 2 nm away, so that reference isn't a bulk crystal's at a set Fermi level. The shift is the doped cell's barrier for electrons less the clean cell's, from the electrostatic potential at the deep atoms of each side, so that it includes any band bending in the first 1 to 2 nm. The barrier for holes changes by as much the other way. A barrier lies between the Fermi level and a band edge of bulk Si, and is negative where the Fermi level is in that band. Sc was also tried in place of Si or as an interstitial, with DFT only where the potential put that near the lowest. Sites that replace different atoms are compared at the chemical potentials that the crystals Si and CoSi₂ set.", "warnings": ["In r²SCAN the fit leaves CoSi₂ under a mean tension of 3.8 GPa, which can move a misfitting dopant's energy there by tenths of an eV from a relaxed film's.", "Some of these results are doubtful; see the notes after them."], "dopant_density_in_1e14_per_cm2": 1.69, "segregation_energy_eV": {"from the interior of CoSi₂": {"r2SCAN": -2.65, "HSE06": -2.57}}, "electron_barrier_shift_eV": {"r2SCAN": -0.43, "HSE06": -0.52}, "lowest_site_at_the_interface": {"relaxed_in": "r2SCAN", "place": "the interface", "sort": "in place of Co", "height_over_the_boundary_A": -0.1, "neighbours": "7 Si at 2.64 to 3.15 Å and 2 Co at 2.85 to 3.07 Å", "replaces_atom": 107, "moved_off_that_site_A": 2.8}, "barriers_eV": {"r2SCAN": {"clean": {"for electrons": 0.59, "for holes": 0.19}, "doped": {"for electrons": 0.16, "for holes": 0.62}}, "HSE06": {"clean": {"for electrons": 0.81, "for holes": 0.35}, "doped": {"for electrons": 0.29, "for holes": 0.87}}}, "at_a_lower_density_in_r2SCAN": {"dopant_density_in_1e14_per_cm2": 0.84, "segregation_energy_eV": {"from the interior of CoSi₂": -2.32}, "electron_barrier_shift_eV": -0.25, "neighbours_at_the_interface": "8 Si at 2.65 to 3.20 Å and 2 Co at 2.85 to 3.06 Å"}, "over_all_sorts_of_site_in_r2SCAN": {"lowest_sort": {"at the interface": "as an interstitial", "inside Si": "as an interstitial", "inside CoSi₂": "as an interstitial"}, "segregation_energy_eV": {"from the interior of Si": -3.53, "from the interior of CoSi₂": -1.56}, "electron_barrier_shift_eV": -0.39}, "sites": [{"relaxed_in": "r2SCAN", "place": "the interior of Si", "sort": "as an interstitial", "height_over_the_boundary_A": -16.8, "neighbours": "10 Si at 2.51 to 2.83 Å", "moment_muB": {"r2SCAN": 0.4}, "counts_as_the_interface": false, "energy_eV": {"r2SCAN": 2.8}, "raises_the_upper_ends_levels_against_the_lowers_by_eV": {"r2SCAN": 0.51}}, {"relaxed_in": "r2SCAN", "place": "the interface", "sort": "in place of Co", "height_over_the_boundary_A": -0.1, "neighbours": "7 Si at 2.64 to 3.15 Å and 2 Co at 2.85 to 3.07 Å", "replaces_atom": 107, "moved_off_that_site_A": 2.8, "counts_as_the_interface": true, "energy_eV": {"r2SCAN": 0.0, "HSE06": 0.0}, "electron_barrier_shift_eV": {"r2SCAN": -0.43, "HSE06": -0.52}}, {"relaxed_in": "r2SCAN", "place": "the interface", "sort": "as an interstitial", "height_over_the_boundary_A": -0.1, "neighbours": "8 Si at 2.67 to 3.19 Å and 3 Co at 2.80 to 3.06 Å", "counts_as_the_interface": true, "energy_eV": {"r2SCAN": -0.72, "HSE06": -0.65}, "electron_barrier_shift_eV": {"r2SCAN": -0.39, "HSE06": -0.49}}, {"relaxed_in": "r2SCAN", "place": "the first atomic layer of CoSi₂", "sort": "in place of Co", "height_over_the_boundary_A": 0.4, "neighbours": "6 Si at 2.54 to 2.86 Å and 2 Co at 3.30 Å", "replaces_atom": 107, "moved_off_that_site_A": 1.1, "largest_move_of_another_atom_A": 1.2, "counts_as_the_interface": true, "energy_eV": {"r2SCAN": 1.17}, "electron_barrier_shift_eV": {"r2SCAN": -0.36}}, {"relaxed_in": "r2SCAN", "place": "the interior of CoSi₂", "sort": "in place of Co", "height_over_the_boundary_A": 8.1, "neighbours": "8 Si at 2.57 to 2.70 Å", "replaces_atom": 132, "counts_as_the_interface": false, "energy_eV": {"r2SCAN": 2.65, "HSE06": 2.57}}, {"relaxed_in": "r2SCAN", "place": "the interior of CoSi₂", "sort": "as an interstitial", "height_over_the_boundary_A": 8.3, "neighbours": "8 Si at 2.52 to 2.53 Å and 6 Co at 2.61 to 2.71 Å", "counts_as_the_interface": false, "energy_eV": {"r2SCAN": 0.84}}, {"relaxed_in": "r2SCAN", "place": "the interior of CoSi₂", "sort": "in place of Co", "height_over_the_boundary_A": 8.3, "neighbours": "8 Si at 2.52 to 2.81 Å and 3 Co at 3.32 to 3.35 Å", "replaces_atom": 132, "moved_off_that_site_A": 0.6, "largest_move_of_another_atom_A": 0.6, "counts_as_the_interface": false, "energy_eV": {"r2SCAN": 2.68}}], "change_in_an_electrons_potential_energy": {"about": "In r²SCAN, with the dopant on that lowest site: the median over the other atoms in slices of 4 Å, against the deep atoms of Si.", "height_over_the_boundary_A": [-30, -26, -22, -18, -14, -10, -6, -2, 2, 6, 10, 13], "eV": [0.0, 0.0, 0.0, 0.0, 0.0, 0.0, -0.01, -0.04, 0.31, 0.42, 0.43, 0.43]}, "structures": {"about": "Cartesian positions in Å, both relaxed in r²SCAN. The doped one has the lowest site at the interface, and began from PET-MAD's relaxed structure. Atoms count from 1.", "cell": [[7.6993, 0.0, 0.0], [0.0, 7.6993, 0.0], [0.0, 0.0, 59.4562]], "boundary_z": 38.17, "held_atoms": [1, 2, 9, 10, 17, 18, 25, 26, 33, 34, 35, 36, 37, 38, 39, 40, 144, 145, 146, 152, 153, 154, 160, 161, 162, 168, 169, 170], "clean": ["Si 3.557 3.856 7.873", "Si 3.905 5.781 9.158", "Si 5.825 1.931 10.518", "Si 5.788 3.856 11.878", "Si 0.014 0.006 13.238", "Si 0.016 1.931 14.600", "Si 1.941 5.781 15.961", "Si 1.941 0.007 17.323", "Si 3.557 0.006 7.874", "Si 3.905 1.931 9.159", "Si 5.825 5.781 10.518", "Si 5.788 0.006 11.878", "Si 0.014 3.856 13.239", "Si 0.016 5.781 14.600", "Si 1.941 1.931 15.961", "Si 1.941 3.856 17.321", "Si 7.406 3.856 7.874", "Si 0.055 5.781 9.159", "Si 1.976 1.931 10.518", "Si 1.939 3.856 11.878", "Si 3.863 0.007 13.238", "Si 3.866 1.931 14.600", "Si 5.791 5.781 15.961", "Si 5.790 0.007 17.323", "Si 7.406 0.007 7.874", "Si 0.055 1.931 9.159", "Si 1.976 5.781 10.518", "Si 1.939 0.006 11.878", "Si 3.863 3.856 13.239", "Si 3.866 5.781 14.600", "Si 5.791 1.931 15.961", "Si 5.790 3.856 17.321", "H 2.083 3.855 7.671", "H 4.123 3.855 6.500", "H 2.083 0.006 7.673", "H 4.122 0.007 6.500", "H 0.273 3.855 6.500", "H 5.933 3.857 7.672", "H 5.933 0.007 7.671", "H 0.273 0.007 6.500", "Si 3.866 3.856 18.682", "Si 3.866 5.780 20.045", "Si 5.790 1.933 21.406", "Si 5.790 3.856 22.771", "Si 0.016 0.007 24.124", "Si 0.016 1.927 25.491", "Si 1.940 5.788 26.851", "Si 1.940 0.006 28.226", "Si 3.865 3.859 29.555", "Si 3.866 0.007 18.684", "Si 3.866 1.933 20.045", "Si 5.790 5.780 21.406", "Si 5.790 0.007 22.764", "Si 0.016 3.856 24.133", "Si 0.016 5.786 25.489", "Si 1.940 1.925 26.853", "Si 1.940 3.858 28.199", "Si 3.865 0.006 29.593", "Si 0.016 3.856 18.682", "Si 0.016 5.780 20.045", "Si 1.941 1.933 21.406", "Si 1.941 3.856 22.771", "Si 3.865 0.007 24.124", "Si 3.865 1.927 25.491", "Si 5.790 5.788 26.851", "Si 5.790 0.006 28.226", "Si 0.016 3.859 29.555", "Si 0.016 0.007 18.684", "Si 0.016 1.933 20.045", "Si 1.941 5.780 21.406", "Si 1.941 0.007 22.764", "Si 3.865 3.856 24.133", "Si 3.865 5.786 25.490", "Si 5.790 1.925 26.853", "Si 5.790 3.858 28.199", "Si 0.016 0.006 29.593", "Si 3.865 5.761 30.938", "Si 5.790 1.959 32.291", "Si 5.790 3.851 33.711", "Si 0.015 0.000 34.945", "Si 0.015 1.873 36.401", "Si 1.940 6.361 37.618", "Si 3.865 1.953 30.931", "Si 5.790 5.756 32.300", "Si 5.790 0.013 33.601", "Si 0.015 3.849 35.095", "Si 0.015 5.826 36.381", "Si 1.940 1.075 37.645", "Si 0.016 5.761 30.938", "Si 1.940 1.958 32.291", "Si 1.940 3.851 33.711", "Si 3.865 0.000 34.945", "Si 3.865 1.873 36.401", "Si 5.790 6.361 37.619", "Si 0.016 1.953 30.932", "Si 1.940 5.756 32.300", "Si 1.940 0.013 33.601", "Si 3.865 3.849 35.095", "Si 3.865 5.827 36.380", "Si 5.790 1.075 37.645", "Si 5.792 5.860 39.940", "Si 3.865 7.671 40.126", "Co 1.940 3.902 41.132", "Si 3.865 3.863 42.520", "Si 1.940 5.732 42.592", "Co 0.015 1.969 43.853", "Co 3.865 1.752 38.726", "Si 5.790 1.854 39.991", "Si 3.865 3.625 39.972", "Co 1.940 7.674 41.364", "Si 3.865 0.022 42.622", "Si 1.940 1.966 42.557", "Co 0.015 5.757 43.863", "Si 1.939 5.860 39.940", "Si 0.015 7.670 40.125", "Co 5.790 3.902 41.132", "Si 0.015 3.862 42.520", "Si 5.789 5.732 42.592", "Co 3.865 1.969 43.853", "Co 0.015 1.753 38.726", "Si 1.940 1.854 39.990", "Si 0.015 3.625 39.971", "Co 5.790 7.674 41.364", "Si 0.015 0.023 42.622", "Si 5.790 1.966 42.557", "Co 3.865 5.757 43.863", "Si 1.940 1.945 45.166", "Si 0.015 3.859 45.186", "Co 5.790 0.016 46.464", "Si 1.940 5.786 45.166", "Si 0.015 0.015 45.166", "Co 5.790 3.866 46.477", "Si 5.790 1.945 45.166", "Si 3.865 3.859 45.186", "Co 1.940 0.016 46.464", "Si 5.790 5.786 45.166", "Si 3.865 0.015 45.166", "Co 1.940 3.866 46.477", "Si 0.015 0.023 47.770", "Si 5.790 1.938 47.780", "Co 3.865 5.795 49.073", "Si 5.789 5.793 50.374", "Si 3.865 0.018 50.376", "Co 1.940 3.868 51.663", "Si 3.865 3.868 52.956", "Si 1.940 5.793 52.956", "Si 0.015 3.866 47.774", "Si 5.790 5.790 47.776", "Co 3.865 1.942 49.078", "Si 5.789 1.942 50.372", "Si 3.865 3.868 50.377", "Co 1.940 0.018 51.663", "Si 3.865 0.019 52.956", "Si 1.940 1.943 52.956", "Si 3.865 0.023 47.770", "Si 1.940 1.938 47.780", "Co 0.015 5.795 49.073", "Si 1.940 5.793 50.374", "Si 0.015 0.018 50.376", "Co 5.789 3.868 51.663", "Si 0.015 3.868 52.956", "Si 5.790 5.793 52.956", "Si 3.865 3.866 47.774", "Si 1.940 5.790 47.775", "Co 0.015 1.942 49.078", "Si 1.940 1.942 50.372", "Si 0.015 3.868 50.377", "Co 5.789 0.018 51.663", "Si 0.015 0.019 52.956", "Si 5.790 1.943 52.956"], "doped": ["Si 3.557 3.856 7.859", "Si 3.905 5.781 9.144", "Si 5.825 1.931 10.507", "Si 5.789 3.856 11.868", "Si 0.015 0.006 13.230", "Si 0.018 1.931 14.593", "Si 1.943 5.781 15.957", "Si 1.943 0.007 17.321", "Si 3.557 0.006 7.860", "Si 3.905 1.931 9.145", "Si 5.825 5.781 10.506", "Si 5.789 0.006 11.868", "Si 0.015 3.856 13.231", "Si 0.018 5.781 14.594", "Si 1.943 1.931 15.957", "Si 1.943 3.856 17.319", "Si 7.406 3.856 7.860", "Si 0.055 5.781 9.145", "Si 1.976 1.931 10.506", "Si 1.940 3.856 11.868", "Si 3.865 0.006 13.231", "Si 3.868 1.931 14.594", "Si 5.793 5.781 15.957", "Si 5.793 0.007 17.321", "Si 7.406 0.007 7.860", "Si 0.055 1.931 9.145", "Si 1.976 5.781 10.506", "Si 1.940 0.006 11.868", "Si 3.865 3.856 13.231", "Si 3.868 5.781 14.594", "Si 5.793 1.931 15.957", "Si 5.793 3.856 17.319", "H 2.083 3.855 7.657", "H 4.123 3.855 6.486", "H 2.083 0.006 7.659", "H 4.122 0.007 6.486", "H 0.273 3.855 6.486", "H 5.933 3.857 7.658", "H 5.933 0.007 7.657", "H 0.273 0.007 6.487", "Si 3.868 3.856 18.682", "Si 3.869 5.780 20.046", "Si 5.794 1.934 21.409", "Si 5.794 3.857 22.776", "Si 0.019 0.007 24.131", "Si 0.019 1.927 25.499", "Si 1.945 5.790 26.860", "Si 1.944 0.008 28.238", "Si 3.866 3.857 29.567", "Si 3.868 0.007 18.684", "Si 3.869 1.933 20.047", "Si 5.794 5.780 21.409", "Si 5.794 0.007 22.769", "Si 0.019 3.857 24.141", "Si 0.019 5.787 25.500", "Si 1.944 1.925 26.860", "Si 1.945 3.857 28.206", "Si 3.868 0.010 29.607", "Si 0.019 3.856 18.682", "Si 0.020 5.780 20.047", "Si 1.944 1.933 21.411", "Si 1.945 3.857 22.778", "Si 3.871 0.007 24.132", "Si 3.872 1.927 25.501", "Si 5.795 5.789 26.866", "Si 5.797 0.008 28.245", "Si 0.027 3.858 29.569", "Si 0.019 0.007 18.685", "Si 0.020 1.933 20.047", "Si 1.945 5.780 21.411", "Si 1.945 0.007 22.771", "Si 3.871 3.857 24.142", "Si 3.871 5.787 25.500", "Si 5.797 1.925 26.866", "Si 5.796 3.857 28.216", "Si 0.025 0.005 29.615", "Si 3.867 5.762 30.946", "Si 5.794 1.963 32.302", "Si 5.794 3.857 33.725", "Si -0.004 0.002 34.968", "Si 0.043 1.877 36.414", "Si 1.945 6.426 37.673", "Si 3.864 1.955 30.951", "Si 5.791 5.753 32.303", "Si 5.803 0.009 33.595", "Si 0.010 3.863 35.115", "Si 0.014 5.844 36.435", "Si 1.968 1.138 37.688", "Si 0.029 5.756 30.959", "Si 1.946 1.956 32.329", "Si 1.950 3.856 33.748", "Si 3.901 0.007 34.951", "Si 3.859 1.842 36.469", "Si 5.746 6.475 37.666", "Si 0.027 1.956 30.953", "Si 1.956 5.759 32.329", "Si 1.943 0.009 33.645", "Si 3.884 3.834 35.140", "Si 3.833 5.841 36.418", "Si 5.793 1.102 37.688", "Si 6.024 5.866 39.981", "Si 3.856 7.714 40.080", "Co 1.967 3.914 41.144", "Si 3.877 3.889 42.510", "Si 1.945 5.773 42.603", "Co 0.014 1.978 43.853", "Sc 5.728 3.821 38.057", "Si 5.823 1.863 40.060", "Si 3.817 3.812 39.882", "Co 1.952 7.720 41.339", "Si 3.866 0.010 42.622", "Si 1.936 1.987 42.591", "Co 0.011 5.767 43.855", "Si 1.873 5.872 39.956", "Si 0.038 7.743 40.104", "Co 5.778 3.889 41.129", "Si 0.014 3.870 42.511", "Si 5.773 5.752 42.607", "Co 3.869 1.979 43.842", "Co 0.004 1.867 38.700", "Si 1.954 1.901 39.998", "Si 0.062 3.817 39.932", "Co 5.778 7.691 41.329", "Si 0.019 0.026 42.623", "Si 5.795 1.976 42.603", "Co 3.862 5.767 43.878", "Si 1.942 1.957 45.167", "Si 0.014 3.868 45.177", "Co 5.789 0.024 46.458", "Si 1.935 5.786 45.172", "Si 0.015 0.027 45.162", "Co 5.788 3.869 46.485", "Si 5.791 1.956 45.174", "Si 3.862 3.865 45.176", "Co 1.938 0.022 46.459", "Si 5.790 5.786 45.176", "Si 3.863 0.029 45.163", "Co 1.938 3.871 46.488", "Si 0.014 0.021 47.768", "Si 5.789 1.939 47.778", "Co 3.865 5.797 49.076", "Si 5.789 5.793 50.374", "Si 3.863 0.022 50.379", "Co 1.940 3.868 51.663", "Si 3.865 3.868 52.956", "Si 1.940 5.793 52.956", "Si 0.013 3.869 47.776", "Si 5.789 5.803 47.778", "Co 3.863 1.941 49.073", "Si 5.789 1.944 50.373", "Si 3.864 3.867 50.379", "Co 1.940 0.018 51.663", "Si 3.865 0.019 52.956", "Si 1.940 1.943 52.956", "Si 3.864 0.018 47.769", "Si 1.937 1.939 47.777", "Co 0.014 5.798 49.076", "Si 1.940 5.793 50.374", "Si 0.015 0.022 50.381", "Co 5.789 3.868 51.663", "Si 0.015 3.868 52.956", "Si 5.790 5.793 52.956", "Si 3.865 3.870 47.778", "Si 1.940 5.804 47.777", "Co 0.013 1.941 49.075", "Si 1.939 1.943 50.372", "Si 0.015 3.867 50.380", "Co 5.789 0.018 51.663", "Si 0.015 0.019 52.956", "Si 5.790 1.943 52.956"]}, "notes_on_the_results": {"warnings": ["At the interface r²SCAN puts Sc 0.72 eV lower as an interstitial, so the main values aren't those of its lowest site.", "Inside CoSi₂, r²SCAN puts Sc 1.81 eV lower as an interstitial, so the main value from there isn't counted from its lowest site.", "In r²SCAN the segregation energy from CoSi₂ changes by +0.33 eV at the lower density, so the main value isn't a lone dopant's."]}, "run_times": ["r²SCAN relaxation in our DFT code, 30 runs (170 to 340 atoms): 125 to 1,093 s each on 16 vCPUs (AMD EPYC).", "search of the dopant's sites with the learned potential PET-MAD (170 atoms): 534 s on 16 vCPUs (AMD EPYC).", "r²SCAN single point in our DFT code, 21 runs (2 to 340 atoms): 3 to 738 s each on 16 vCPUs (AMD EPYC).", "run in our DFT code that needed a larger machine, 2 runs (171 atoms): 423 to 1,119 s each on 32 vCPUs (AMD EPYC).", "r²SCAN single point in our DFT code (171 atoms): 1,344 s on 60 vCPUs (Intel Xeon).", "HSE06 single point in our DFT code, 7 runs (170 to 171 atoms): 300 to 576 s each on 32 vCPUs (AMD EPYC).", "HSE06 single point in our DFT code (171 atoms): 588 s on 60 vCPUs (Intel Xeon).", "HSE06 single point in our DFT code (2 atoms): 7 s on 16 vCPUs (AMD EPYC).", "HSE06 single point in our DFT code (3 atoms): 41 s on 16 vCPUs (AMD EPYC).", "r²SCAN band edges of a bulk crystal in our DFT code, 2 runs (2 atoms): 5 s each on 16 vCPUs (AMD EPYC).", "HSE06 band edges of a bulk crystal in our DFT code (2 atoms): 7 s on 16 vCPUs (AMD EPYC)."]}